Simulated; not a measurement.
{"formula": "SmIrIn2", "space_group": "Cmcm", "property": "electron–phonon coupling and superconductivity", "method": {"name": "Harmonic phonons and their coupling to the electrons by linear response in r²SCAN, without spin–orbit coupling, and then the isotropic Eliashberg equations, with an assumed μ* of 0.13, the conventional value (arXiv:cond-mat/9604124), which we take at the phonons' root mean square energy", "program": "our DFT code", "known_error": "In our tests on 39 superconductors it gave 0.3 to 5.5 times the measured transition temperature, and typically 1.3 times, on 20 its λ was typically 1.5 times the value inferred from experiment, and a few metals that hardly superconduct, or don't, got transitions of up to 12 K, but no crystal in those tests has 4f moments."}, "notes": ["The mesh of phonons stands for a supercell 13 Å wide. The electrons' smearing of 0.4 eV, with which the phonons were calculated, can hide a weak charge-density wave. For the sums over the Fermi surface, the phonons and their coupling were interpolated onto a much denser mesh.", "The 4f moments of Sm, which would break the pairs and could remove any transition, are left out. Spin–orbit coupling is left out, which may matter with Ir.", "Our own script gets the gap at 0 K, which is Δ and not 2Δ, from the isotropic transition by Mitrović's fit, the coherence length from that gap, and the penetration depth from λ and the plasma energy, as means over directions for a crystal without defects.", "The remaining notes are on the crystal's structure and ground state.", "Sm is calculated as trivalent, with its 4f electrons held in the core, so their moment and levels are left out. Its PAW file is pslibrary's, regenerated with an added f projector that was set by agreement with VASP.", "The ground state's values with spin–orbit coupling are our DFT code's without it, plus the changes that VASP finds in r²SCAN, since our DFT code can't add it with our PAW files that hold 4f electrons in the core."], "caution": "Some of these results are doubtful; see the notes after them.", "structure": {"cell": {"a": 4.361, "b": 10.303, "c": 7.958}, "sites": [["Sm", "4c", 0, 0.0701, 0.25], ["Ir", "4c", 0, 0.7806, 0.25], ["In", "8f", 0, 0.3552, 0.0513]], "relaxed_in": "r²SCAN", "starting_structure": "a calculated one from the Materials Project"}, "values": {"electron_phonon_coupling_lambda": 0.49, "lambda_by_the_element_that_moves": {"Sm": 0.16, "Ir": 0.14, "In": 0.19}, "three_lowest_branches_share_of_lambda_percent": 29, "most_strongly_coupled_share_of_the_zone_that_gives_half_of_lambda_percent": 46, "superconducting_temperature_without_4f_moments_K": 0.63, "superconducting_temperature_at_other_mu_star_without_4f_moments_K": {"0.10": 1.1, "0.16": 0.31}, "superconducting_temperature_anisotropic_without_4f_moments_K": 0.71, "superconducting_temperature_by_mcmillans_formula_without_4f_moments_K": 0.73, "superconducting_temperature_by_allen_and_dynes_formula_without_4f_moments_K": 0.74, "superconducting_gap_without_4f_moments_meV": 0.096, "london_penetration_depth_without_4f_moments_nm": 59, "coherence_length_without_4f_moments_nm": 740, "sommerfeld_coefficient_with_phonon_enhancement_mJ_per_K2_per_mol_of_formula_units": 8.0, "states_of_both_spins_at_fermi_level_per_eV_per_atom": 0.57, "plasma_energy_eV": 4.1, "root_mean_square_fermi_speed_1e6_m_per_s": 0.51, "coupling_weighted_logarithmic_mean_phonon_energy_meV": 9.4, "coupling_weighted_root_mean_square_phonon_energy_meV": 11, "lambda_times_mean_square_phonon_energy_meV2": 63, "phonon_energy_below_which_half_of_lambda_lies_meV": 9.5, "highest_phonon_energy_meV": 21}, "ground_state": {"method": "r²SCAN", "program": "our DFT code", "energy_above_hull_meV_per_atom": 0, "magnetic_order_without_4f_moments": "none"}, "notes_on_the_results": {"notes": ["The anisotropic transition temperature is from equations that let the gap vary over the Fermi surface, and follow the density of states away from the Fermi level. At a quarter of that temperature, the middle 90% of the states at the Fermi level have gaps of 0.081 to 0.135 meV, a spread of 53% of their mean. With a transition under 1 K, that spread is unsure, and isn't among the values.", "With an eighth of the points on the mesh for the Fermi surface, λ comes out within 1%, and the transition within 0.1 K. The full mesh's density of states is within 3% of the converged one. The phonons' own mesh wasn't refined. At q = (0, 0, 0.5), q = (0, 1, 0.5) and q = (0.5, 0.5, 0) in the reciprocal axes of the cell that is given, where a distortion would double the primitive cell, the phonons are merely interpolated, so an instability there could be missed."]}, "run_times": {"this_property": ["Our DFT code, r²SCAN single point, 2 runs (8 atoms): 7 s (72 k-points) and 23 s (540 k-points) on 4 vCPUs (AMD EPYC).", "Our DFT code, r²SCAN relaxation (8 atoms, 240 k-points, 2 steps): 8 s on 16 vCPUs (AMD EPYC).", "Our DFT code, r²SCAN DFPT electron–phonon coupling with its ground state, Boltzmann resistivity and Eliashberg equations (8 atoms, 324 k-points, 12-point q-mesh, 6,144-point fine k- and q-mesh): 93 min on 60 vCPUs (Intel Xeon).", "Together these used 94 vCPU-hours."]}}